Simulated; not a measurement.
{"formula": "C6H15CdN9O3", "space_group": "Cc", "property": "spin–orbit splittings at the band edges", "method": {"name": "r²SCAN with spin–orbit coupling", "program": "dft", "known_error": "In our tests on 11 semiconductors with no atom heavier than tellurium, r²SCAN's split-off energies were typically 5% under the measured ones (in Carrier and Wei, arXiv:cond-mat/0403409), while its gaps are usually too narrow, and its spin splittings have had only one test against measurement (Sakano et al., arXiv:1205.3005)."}, "notes": ["The bands, and so the gap, were made self-consistent with spin–orbit coupling, with no atom moved.", "Coordinates of k are in the reciprocal axes of the conventional cell.", "The remaining notes are on the crystal's structure and ground state.", "In a crystal of molecules, the gap in r²SCAN+rVV10 was typically 35 to 45% narrower than by G₀W₀ in our tests."], "values": {"r²SCAN_gap_without_the_coupling_eV": 4.7, "r²SCAN_gap_with_the_coupling_eV": 4.7, "valence_top_at": "zone-boundary point k = (1, 0, 0)", "conduction_bottom_at": "near k = (1, 0.25, 0)", "valence_spin_splitting_meV": 0, "valence_spin_splitting_coefficient_α_eV_Å": "under 0.05", "conduction_spin_splitting_meV": 2}, "structure": {"cell": {"a": 13.029, "b": 7.566, "c": 12.29, "beta": 98.97}, "sites": [["Cd", "4a", 0.008, 0.1494, -0.0029], ["C", "4a", 0.0014, 0.5074, 0.8098], ["C", "4a", 0.0639, 0.463, 0.4202], ["C", "4a", 0.3038, 0.3566, 0.3102], ["C", "4a", 0.3045, 0.4423, 0.81], ["C", "4a", 0.3341, 0.3545, 0.9185], ["C", "4a", 0.3979, 0.0858, 0.3112], ["O", "4a", 0.1158, 0.0206, 0.8716], ["O", "4a", 0.1224, 0.0159, 0.1431], ["O", "4a", 0.3747, 0.2052, 0.5846], ["N", "4a", 0.0807, 0.4189, 0.0025], ["N", "4a", 0.1121, 0.3129, 0.4525], ["N", "4a", 0.1402, 0.4983, 0.0866], ["N", "4a", 0.1591, 0.3411, 0.5563], ["N", "4a", 0.2929, 0.2038, 0.9474], ["N", "4a", 0.3459, 0.1622, 0.0465], ["N", "4a", 0.4156, 0.2829, 0.0779], ["N", "4a", 0.4094, 0.406, 0.9988], ["N", "4a", 0.4085, 0.2784, 0.3248], ["H", "4a", 0.0468, 0.4334, 0.7571], ["H", "4a", 0.114, 0.0117, 0.2211], ["H", "4a", 0.1203, 0.1041, 0.3984], ["H", "4a", 0.1352, 0.1064, 0.6241], ["H", "4a", 0.1843, 0.0787, 0.8966], ["H", "4a", 0.2273, 0.3959, 0.7743], ["H", "4a", 0.2649, 0.3072, 0.3764], ["H", "4a", 0.2589, 0.312, 0.2321], ["H", "4a", 0.305, 0.2546, 0.5808], ["H", "4a", 0.3645, 0.0763, 0.5772], ["H", "4a", 0.346, 0.0562, 0.2345], ["H", "4a", 0.3565, 0.3956, 0.7538], ["H", "4a", 0.3606, 0.0362, 0.3784], ["H", "4a", 0.4443, 0.323, 0.2618], ["H", "4a", 0.4867, 0.1359, 0.77]], "relaxed_in": "r²SCAN+rVV10", "starting_structure": "a measured one from the Crystallography Open Database"}, "ground_state": {"method": "r²SCAN+rVV10", "program": "dft", "energy_above_hull_meV_per_atom": 181, "magnetic_order": "none"}, "notes_on_the_results": {"notes": ["Without the coupling, neither edge is a threefold level that lies clear of the other bands, so no split-off energy is given.", "Spins at the valence edge: the band's two branches lie within 1 meV of each other. Near the zone-boundary point k = (1, 0, 0) they have no splitting that is linear in k, or one with a coefficient under 0.05 eV Å. The fit gives about 0.006, which is too small to be resolved here.", "Spins at the conduction edge: the band's two branches lie 1.6 meV apart. The edge is a valley away from the k-points at which time reversal makes them meet, so it has no linear coefficient.", "The remaining notes are on the crystal's structure and ground state.", "Its volume ends 8% smaller than in the measured structure from which it began. The calculation leaves out thermal and zero-point expansion."]}, "run_times": {"this_property": ["r²SCAN single point, 2 runs (68 atoms): 25 s (18 k-points) and 75 s (75 k-points) on 4 vCPUs.", "r²SCAN single point with band energies (68 atoms, 18 k-points, bands at 56 k-points): 40 s on 16 vCPUs (AMD EPYC).", "r²SCAN single point with band energies (68 atoms, 18 k-points, bands at 42 k-points): 2.7 min on 4 vCPUs (Intel Xeon 6975P-C).", "r²SCAN+SOC single point with band energies (68 atoms, 18 k-points, with a search for the band edges over many further k-points): 4.1 min on 16 vCPUs (Intel Xeon).", "Together these used 94 vCPU-minutes."]}}